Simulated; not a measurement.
{"formula": "Nd2MgIrO6", "space_group": "P2_1/c", "property": "infrared spectrum", "method": {"name": "r²SCAN, from the harmonic vibrations at Γ and the Born charges, with those charges from Berry phases, and with the electronic permittivity in HSE06", "program": "our DFT code", "known_error": "In our tests of r²SCAN on 200 measured infrared and Raman lines of 41 crystals, half of the frequencies were within 1.6% and nine in ten within 7%, soft ones worst, but no intensity was compared with a measurement; none of those tests used our PAW files with 4f in the core or was on a magnet."}, "notes": ["By symmetry, the optical modes are 12Ag + 12Bg, seen in Raman spectra alone; and 17Au + 16Bu, seen in infrared spectra alone.", "Only a few kinds of bond are examined in naming a mode's motion, so it may also stretch others.", "The lines are at their harmonic, transverse frequencies. Stability away from Γ wasn't calculated. Intensities are areas, averaged over directions and for a mole of the formula as it's written. A relative one has the largest as 100, and is null where symmetry forbids the line. Brackets give the direction of the field that is absorbed. Only the main shares of the kinetic energy are given.", "The values leave out spin–orbit coupling.", "The remaining notes are on the crystal's structure and ground state.", "Nd is calculated as trivalent, with its 4f electrons held in the core, so their moment and levels are left out. Its PAW file is pslibrary's, regenerated with an added f projector that was set by agreement with VASP.", "The ground state's values with spin–orbit coupling are our DFT code's without it, plus the changes that VASP finds in r²SCAN, since our DFT code can't add it with our PAW files that hold 4f electrons in the core.", "The magnetic orders were compared without spin–orbit coupling, which is strong on Ir, and can change which is lowest.", "r²SCAN can choose the wrong magnetic order, or give one to a crystal that really has none."], "caution": "Some of these results are doubtful; see the notes after them.", "structure": {"cell": {"a": 5.465, "b": 5.721, "c": 9.516, "beta": 125.29}, "sites": [["Nd", "4e", 0.2665, 0.0611, 0.7483], ["Mg", "2a", 0, 0, 0], ["Ir", "2d", 0.5, 0, 0.5], ["O", "4e", 0.1592, 0.0251, 0.2527], ["O", "4e", 0.2504, 0.7052, 0.0511], ["O", "4e", 0.3548, 0.2088, 0.0485]], "relaxed_in": "r²SCAN", "starting_structure": "a calculated one from the Materials Project"}, "values": {"infrared_active_lines": 33, "strongest_line_cm-1": null}, "ground_state": {"method": "r²SCAN", "program": "our DFT code", "energy_above_hull_meV_per_atom": 0, "magnetic_order_without_4f_moments": "antiferromagnetic", "kind_of_order_is_decided_in_this_method": false}, "notes_on_the_results": {"notes": ["In our tests HSE06's electronic permittivity was 5% below the measured one in MnO, and 7 to 25% below PBEsol+U's in four oxides. In r²SCAN the gap is only 0.29 eV, under the 0.3 eV that we ask of an infrared spectrum. So the spectrum's numbers are only as calculated, and none but the number of lines counts as a value.", "The second strongest line, at 560 cm⁻¹, is 97% as strong as the strongest, so a small error could make them change places.", "The Born charges, as means over directions and each element's atoms, are 4.13 for Nd, 2.57 for Mg, 3.20 for Ir and −2.34 for O. A line's dipole needn't follow from the mean Born charges, since their principal values run from 1.24 to 4.59 for Ir and from −3.57 to −1.68 for O.", "The remaining notes are on the crystal's structure and ground state.", "The magnetic order is undecided, since the lowest states are too close to rank with confidence.", "The gap depends on the order: in r²SCAN and on the same k-points, another state, with a net moment of 1.0 μB per formula unit, has a gap that is 0.16 eV narrower.", "The ground state's band edges weren't searched for again with spin–orbit coupling, so its gap with that may be too wide.", "Without a U, the gap in r²SCAN of a compound with moments on an open d shell can be several times too narrow.", "Spin–orbit coupling takes the ground state's largest spin moment from 0.45 to 0.27 μB, as VASP has it in r²SCAN."]}, "run_times": {"this_property": ["Our DFT code, r²SCAN finite-difference Γ-point phonons with their ground state (40 atoms, 80 k-points, spin-polarised): 3.2 h on 16 vCPUs (Intel Xeon).", "Our DFT code, r²SCAN single point with Berry-phase polarisation, 31 runs (40 atoms, 112 k-points, spin-polarised): 79 s to 5.4 min each on 16 vCPUs, summing to 1.9 h.", "Our DFT code, HSE06 single point (40 atoms, 16 k-points, spin-polarised): 31 min on 16 vCPUs (Intel Xeon).", "Our DFT code, HSE06 DFPT permittivity and Born charges with their ground state (40 atoms, 16 k-points, spin-polarised): 2.0 h on 32 vCPUs (Intel Xeon).", "Together these used 154 vCPU-hours."]}}